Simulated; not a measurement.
{"formula": "Mg3Si2O5(OH)4", "space_group": "P31m", "property": "band gap", "method": {"name": "HSE06, without phonons or spin–orbit coupling, but for the values that name the coupling", "program": "dft"}, "structure": {"cell": {"a": 5.302, "c": 7.216}, "sites": [["Mg", "3c", 0.3316, 0, 0], ["H", "1a", 0, 0, 0.2891], ["H", "3c", 0.6527, 0, 0.7329], ["Si", "2b", "1/3", "2/3", 0.3837], ["O", "1a", 0, 0, 0.1562], ["O", "2b", "1/3", "2/3", 0.1629], ["O", "3c", 0.5076, 0, 0.4675], ["O", "3c", 0.6656, 0, 0.8657]], "relaxed_in": "r²SCAN+rVV10", "starting_structure": "a measured one from the Crystallography Open Database"}, "values": {"band_gap_eV": 6.28, "gap_type": "direct", "valence_top_at": "Γ", "conduction_bottom_at": "Γ", "least_direct_gap_eV": 6.28, "band_gap_with_spin_orbit_eV": 6.27}, "ground_state": {"method": "r²SCAN+rVV10", "program": "dft", "energy_above_hull_meV_per_atom": 0, "band_gap_eV": 4.98, "magnetic_order": "none"}, "notes_on_the_results": {"notes": ["The valence bands are as high at A, to within 0.01 eV.", "The gap with spin–orbit coupling is HSE06's, less the 0.01 eV that the coupling takes from the gap in r²SCAN on this structure."], "on_the_method": {"known_error": "In our tests on 19 crystals other than halides to which it gave over 6 eV, HSE06 missed the measured gap, mostly an edge of absorption, by 0.65 eV on average, and was usually too narrow."}}, "run_times": {"this_property": ["HSE06 single point with band energies (18 atoms, 48 k-points, bands at 2 k-points): 14 s on 16 vCPUs (AMD EPYC).", "r²SCAN single point, 2 runs (18 atoms): 8 s (81 k-points) and 13 s (245 k-points) on 4 vCPUs (AMD EPYC).", "r²SCAN single point with band energies, 2 runs (18 atoms, 81 k-points): 10 s (bands at 6 k-points) and 17 s (bands at 51 k-points) on 4 vCPUs (AMD EPYC).", "r²SCAN+SOC single point with band energies (18 atoms, 81 k-points, with a search for the band edges over many further k-points): 24 s on 16 vCPUs (AMD EPYC).", "Together these used 13 vCPU-minutes.", "Of these, the runs added for a study of the band edges with spin–orbit coupling (methods run: r²SCAN, r²SCAN+SOC) used 9.6 vCPU-minutes.", "A calculation may also rest on runs that weren't added for it."]}}